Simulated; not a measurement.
{"formula": "MnFeO(BO3)", "space_group": "Pnma", "property": "magnetic ordering temperature, exchange couplings and magnons", "method": {"name": "r²SCAN+U (U = 1.7 eV on Mn and 2.5 eV on Fe) fit to collinear orders' energies, with a classical Monte Carlo", "program": "The DFT code and UppASD 6.0.2", "known_error": "On oxides and fluorides with a U it was mostly too low, and came within a quarter of the measured ordering temperature for 7 of 9 in our first test but only 1 of 11 in a second, where it gave 0.1 to 2 times the measured one, and it was far too high for a ferromagnetic iodide."}, "notes": ["The couplings are from the energies of collinear orders, with the relaxed crystal held. 23 runs were made, in cells of up to 56 atoms. The k-meshes have 36 to 81 points.", "The Curie–Weiss temperature is much rougher than an ordering temperature, and can have the wrong sign where couplings compete.", "A coupling's neighbours are the number of such pairs that an atom of its first site has, on average.", "With the same couplings, quantum spins S would have mean-field and Curie–Weiss temperatures (S + 1)/S times as large as these classical ones.", "With a U the couplings and magnons may still be too strong. Classical spins order too low, which can hide that in the temperature.", "The remaining notes are on the crystal's structure and ground state.", "In our tests on oxides, the gap in r²SCAN with a U missed measured ones by 0.5 eV on average, and was about as often too wide as too narrow.", "r²SCAN+U can choose the wrong magnetic order, or give one to a crystal that really has none."], "caution": "Some of these results are doubtful; see the notes after them.", "structure": {"cell": {"a": 9.55, "b": 3.158, "c": 9.453}, "sites": [["Mn", "4c", 0.0976, 0.25, 0.1823], ["Fe", "4c", 0.116, 0.25, 0.5641], ["B", "4c", 0.1733, 0.25, 0.8678], ["O", "4c", 0.0047, 0.25, 0.3842], ["O", "4c", 0.0326, 0.25, 0.8729], ["O", "4c", 0.2432, 0.25, 0.7387], ["O", "4c", 0.2495, 0.25, 0.9941]], "relaxed_in": "r²SCAN+U (U = 1.7 eV on Mn and 2.5 eV on Fe)", "starting_structure": "a calculated one from the Materials Project"}, "values": {"curie_temperature_K": 136, "mean_field_temperature_K": 298, "curie_weiss_temperature_K": -447, "model_keeps_the_order": true, "magnon_bandwidth_meV": 38, "mean_spins_with_what_they_induce_μB": {"Mn": 5.0, "Fe": 5.0}, "chief_couplings": [{"pair": "Mn–Mn", "distance_Å": 3.16, "neighbours": 2, "spins": "parallel", "J_meV": -6.4}, {"pair": "Mn–Mn", "distance_Å": 4.94, "neighbours": 2, "spins": "parallel", "J_meV": -3.0}, {"pair": "Fe–Fe", "distance_Å": 3.16, "neighbours": 2, "spins": "parallel", "J_meV": -9.9}, {"pair": "Mn–Fe", "distance_Å": 3.35, "neighbours": 2, "spins": "opposed", "J_meV": -3.9}, {"pair": "Mn–Fe", "distance_Å": 3.52, "neighbours": 2, "spins": "opposed", "J_meV": -25.1}, {"pair": "Mn–Fe", "distance_Å": 3.61, "neighbours": 1, "spins": "opposed", "J_meV": -27.3}, {"pair": "Mn–Fe", "distance_Å": 4.8, "neighbours": 2, "spins": "opposed", "J_meV": -1.5}, {"pair": "Mn–Fe", "distance_Å": 5.16, "neighbours": 1, "spins": "opposed", "J_meV": -8.0}]}, "ground_state": {"method": "r²SCAN+U", "program": "dft", "energy_above_hull_meV_per_atom": 10, "magnetic_order": "ferrimagnetic"}, "notes_on_the_results": {"notes": ["They are fitted to E = −Σ J e·e over pairs of unit vectors, so a positive J favours parallel spins. There are 16 couplings, out to 5.9 Å, which take in those of longer bonds. Of the couplings, 8 are too small to tell from none, and taken as none. The fit has no separate term for 3 bonds within that reach, the shortest at 5.37 Å, so their couplings are either missing or taken in by others. The model lacks a coupling between spins two steps apart along a row of neighbours, at 6.3 Å, which no order in a merely doubled cell can show. The fit misses the energies by 2.3 meV per spin, where those energies span 98 meV per spin. With only 7 of the couplings it misses by 5.2, so the others may be standing in for something else, and the results are rough.", "All of one atom's couplings add up to: Mn +77.5, Fe +76.3 meV. In such a sum each counts as positive where it favours this order. In the model, parallel spins lie 96 meV per spin above this order, with the structure held.", "In the model this order is stable against every small turn, so no spiral, canting or other order lies lower. But the coupling that the model lacks, two steps along a row, can turn such an order into a spiral, and usually lowers the ordering temperature. So a spiral isn't ruled out for the crystal.", "The magnons are from linear spin-wave theory without anisotropy, and long waves travel at 9.6 km/s in the fastest direction and 2.0 in the slowest.", "The remaining notes are on the crystal's structure and ground state.", "The crystal's relaxation began in space group Pm with 28 atoms in the primitive cell, and ended within 0.03 Å of the higher symmetry of space group Pnma."]}, "run_times": {"this_property": ["r²SCAN+U single point, 23 runs (spin-polarised): from 17 s (28 atoms, 81 k-points) to 2.0 min (56 atoms, 36 k-points) on 16 vCPUs, summing to 16 min.", "UppASD, classical Heisenberg Monte Carlo temperature scan with the model's ground state and spin waves (8 spins and 44 couplings per cell, supercells of some thousands of spins): 15 s on 16 vCPUs (Intel Xeon).", "Together these used 4.3 vCPU-hours."]}}